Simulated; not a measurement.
{"formula": "LiYMgCl6", "space_group": "P-31c", "property": "electric field gradients and quadrupole couplings", "method": {"name": "r²SCAN", "program": "dft", "known_error": "In our tests on 74 crystals, 83 quadrupole couplings of various elements lay typically 10% from the measured ones, and within 25% four times in five, though small ones can be far off."}, "notes": ["The gradients are for atoms at rest. Vzz is the tensor's principal value of largest size. A coupling is the size of eQVzz/h, for the isotope's tabulated quadrupole moment Q (Stone, IAEA, INDC(NDS)-0833, 2021).", "The remaining notes are on the crystal's structure and ground state.", "The gap of a halide in r²SCAN is typically 25 to 35% too narrow, by our tests."], "structure": {"cell": {"a": 6.502, "c": 11.702}, "sites": [["Li", "2b", 0, 0, 0], ["Y", "2c", "1/3", "2/3", 0.25], ["Mg", "2d", "2/3", "1/3", 0.25], ["Cl", "12i", 0.0156, 0.35, 0.6274]], "relaxed_in": "r²SCAN", "starting_structure": "a calculated one from the Alexandria database"}, "values": {"sites": {"Li": {"Vzz_1e21_V_per_m2": -0.007, "asymmetry": 0.0, "isotope": "7Li", "quadrupole_coupling_size_MHz": 0.0072, "highest_NQR_line_MHz": 0.0036}, "Y": {"Vzz_1e21_V_per_m2": 2.27, "asymmetry": 0.0}, "Mg": {"Vzz_1e21_V_per_m2": 0.008, "asymmetry": 0.0, "isotope": "25Mg", "quadrupole_coupling_size_MHz": 0.036, "highest_NQR_line_MHz": 0.011}, "Cl": {"Vzz_1e21_V_per_m2": -6.36, "asymmetry": 0.35, "Vzz_axis": "at 85° to its shortest bond (to Mg)", "isotope": "35Cl", "quadrupole_coupling_size_MHz": 12.6, "highest_NQR_line_MHz": 6.41}}}, "ground_state": {"method": "r²SCAN", "program": "dft", "energy_above_hull_meV_per_atom": 20, "magnetic_order": "none"}, "notes_on_the_results": {"notes": ["By Löwdin's projections, Cl's p orbital along the axis of Vzz holds 1.92 electrons, and the two across it 1.85 each on average. These counts move charge from anions to cations, so they compare only between sites with like neighbours, and to about 0.03 electron. In our tests an imbalance of under 0.2 electron followed the gradient poorly."]}, "run_times": {"this_property": ["r²SCAN single point with electric field gradients (18 atoms, 144 k-points): 8 s on 4 vCPUs (AMD EPYC).", "r²SCAN single point (18 atoms, 144 k-points): 11 s on 4 vCPUs (AMD EPYC).", "Together these used 76 vCPU-seconds."]}}